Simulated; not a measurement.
{"material": "amorphous As₃₁Ge₁₄Te₅₅", "family": "selector and phase-change alloys", "design": {"base": "Te", "second": "As", "second_percent": 31, "third": "Ge", "third_percent": 14, "fourth": null, "fourth_percent": 0}, "nominal_atomic_percent": {"As": 31.0, "Ge": 14.0, "Te": 55.0}, "method": "One cell of this glass, which learned potentials quenched from the melt and DFT then relaxed. One cell's values scatter about the glass's. The melts were cooled under a load, which was chosen to bring six trial glasses near their measured densities. So fast a quench leaves more disorder than a real glass has, and the composition may really crystallise or unmix. VASP then calculated the cells in r²SCAN+rVV10 at one k-point, without spin. A cell counts as relaxed if no force is over 0.15 eV/Å. A learned potential proposes how the ions follow a strain or a field, and directions in which it slides are pinned. That can leave one cell's modulus a fifth too high. The moduli are Voigt's averages, an upper bound. Neighbours are counted within 0.4 Å of the sum of their covalent radii but not across four-membered rings, and their means are over the atoms. The mean bond length averages each kind of bond's median. The formation energy is from the elements' crystals and molecules, whose runs had their own cutoff and k-meshes, with no correction. The electrons' responses are plain r²SCAN's. The spectrum is of independent electrons on a finer mesh, with the empty bands raised by HSE06's shift. Tauc's line is fitted where α is 100,000 to 400,000 per cm. The index is at 1550 nm, from that spectrum alone. The index leaves out the defects' absorption, below the Tauc gap or under 0.25 eV in r²SCAN. A nearly gapless cell's index can be a fifth from the others'.", "check_against_measurements": {"summary": "Against measurements on chalcogenide films and glasses, this method's mean error, and its root-mean-square error in a change, were: density 3% low and 4% (32 cases, and 1 with no value); Young's modulus 14% low and 20% (32 cases); index 7% high and 11% (18 cases); dielectric constant κ 4% high and 24% (8 cases, and 2 with no value); Tauc gap 22% low and 29% (27 cases). Over amorphous materials of all sorts, they were 1% high and 2% for 50 bond lengths, and 1% high and 13% for 53 coordination numbers. Between like materials the Tauc gap did no better than predicting no change. There were too few cases to judge dielectric constant κ. No formation energy or thermal conductivity was compared.", "properties": {"density": {"bar": "met", "least_change_taken_as_resolved": "10%"}, "Young's modulus": {"bar": "missed, with an error in a change of 20%, against a bar of 13% and 44% for predicting no change", "least_change_taken_as_resolved": "22%"}, "refractive index": {"bar": "missed, with an error in a change of 11%, against a bar of 3.5% and 22% for predicting no change", "least_change_taken_as_resolved": "13%"}, "mean bond length": {"bar": "missed, with an error in a change of 2.7% among films, against a bar of 2% and 22% for predicting no change", "least_change_taken_as_resolved": "4%"}, "mean coordination number": {"bar": "missed, with an error in a change of 13% (15% among films), against a bar of 10% and 69% for predicting no change", "least_change_taken_as_resolved": "17%"}}, "failed": {"Tauc gap, between like materials": "an error in a change of 29%, against a bar of 9% and 24% for predicting no change"}}, "atoms_in_the_cell": {"As": 30, "Ge": 14, "Te": 54}, "density_g_per_cm3": 5.33, "youngs_modulus_gpa": 19.837, "mean_coordination": 2.653, "mean_bond_length_angstrom": 2.628, "formation_energy_ev_per_atom": 0.082, "bulk_modulus_gpa": 16.725, "shear_modulus_gpa": 7.616, "failures": [], "structure_from_the_learned_potential": {"cubic_cell_side_angstrom": 14.665, "positions_angstrom": {"As": [[3.243, 4.738, 5.599], [0.811, 8.046, 10.913], [5.491, 3.731, 5.124], [3.534, 6.367, 3.75], [7.079, 5.797, 12.498], [10.035, 0.894, 4.629], [13.78, 1.259, 8.151], [1.615, 7.022, 0.801], [5.915, 5.59, 3.527], [7.172, 2.176, 1.005], [7.346, 13.506, 10.652], [6.664, 11.209, 13.539], [0.321, 8.841, 8.632], [8.107, 11.831, 7.865], [8.726, 2.123, 11.729], [0.957, 6.768, 7.444], [0.139, 13.08, 2.203], [3.047, 6.512, 13.496], [14.573, 3.179, 6.761], [7.879, 1.3, 7.91], [12.588, 8.492, 9.116], [0.576, 1.766, 10.147], [1.728, 1.098, 4.591], [8.51, 7.266, 13.995], [5.969, 0.053, 8.978], [13.14, 8.706, 11.536], [2.289, 4.982, 2.107], [4.759, 10.177, 0.047], [6.184, 7.364, 5.224], [2.521, 0.534, 12.751]], "Ge": [[3.974, 8.711, 12.889], [10.937, 11.54, 12.912], [7.834, 9.249, 12.636], [6.915, 0.547, 12.335], [1.877, 13.337, 3.99], [11.538, 2.14, 8.773], [13.85, 1.873, 14.212], [1.818, 2.912, 8.333], [13.91, 2.387, 2.778], [8.331, 8.337, 4.533], [8.706, 12.195, 5.507], [11.591, 3.859, 4.913], [2.271, 9.633, 5.647], [4.18, 6.089, 7.439]], "Te": [[10.712, 6.642, 12.662], [11.827, 10.843, 8.192], [7.645, 9.28, 7.993], [4.661, 1.948, 12.007], [13.708, 0.588, 4.696], [13.373, 14.631, 12.454], [3.307, 4.755, 9.53], [9.558, 10.346, 11.008], [10.746, 14.153, 13.336], [2.976, 0.963, 6.94], [1.044, 11.94, 6.091], [6.156, 8.314, 1.247], [5.111, 5.774, 0.25], [9.58, 7.032, 2.623], [0.104, 4.746, 3.579], [4.301, 12.511, 3.512], [3.646, 9.823, 3.462], [7.632, 14.55, 5.047], [1.116, 1.312, 1.248], [6.823, 5.905, 7.331], [11.628, 6.555, 4.423], [0.372, 7.911, 5.14], [11.874, 2.595, 1.114], [7.412, 14.374, 0.078], [9.017, 6.015, 10.575], [10.736, 13.859, 2.726], [1.989, 14.122, 10.394], [7.191, 3.197, 9.873], [13.788, 12.314, 9.495], [9.988, 0.034, 8.902], [9.914, 8.238, 6.601], [13.239, 9.508, 0.77], [14.095, 10.632, 3.161], [4.69, 1.892, 3.361], [13.945, 4.758, 10.445], [10.267, 3.867, 7.277], [5.622, 12.564, 7.493], [2.29, 10.144, 11.525], [11.631, 3.319, 11.11], [5.896, 8.022, 11.197], [1.459, 11.925, 0.199], [3.622, 13.526, 14.491], [11.243, 12.312, 4.967], [10.554, 10.207, 0.499], [7.632, 10.699, 3.672], [13.323, 5.42, 7.564], [0.543, 3.904, 13.038], [8.622, 3.615, 13.917], [5.479, 11.778, 11.252], [14.092, 6.101, 14.373], [9.375, 3.184, 3.514], [13.55, 11.271, 12.131], [3.651, 8.705, 7.754], [4.584, 2.5, 0.548]]}}, "structure_relaxed_by_dft": {"cubic_cell_side_angstrom": 14.68, "positions_angstrom": {"As": [[3.272, 4.562, 5.541], [0.678, 8.104, 11.107], [5.546, 3.572, 5.16], [3.599, 6.199, 3.713], [7.234, 5.927, 12.457], [10.111, 0.804, 4.624], [13.739, 1.274, 8.104], [1.66, 7.128, 0.878], [5.981, 5.413, 3.522], [7.116, 2.276, 1.004], [7.377, 13.464, 10.677], [6.629, 11.301, 13.585], [0.334, 8.788, 8.76], [8.158, 11.755, 7.933], [8.828, 2.055, 11.763], [0.929, 6.749, 7.51], [0.088, 13.0, 2.189], [3.051, 6.547, 13.568], [14.478, 3.237, 6.709], [7.917, 1.324, 7.993], [12.576, 8.573, 9.107], [0.585, 1.721, 10.085], [1.836, 0.943, 4.468], [8.654, 7.407, 13.995], [5.986, 0.019, 9.012], [13.053, 9.11, 11.485], [2.277, 4.946, 2.006], [4.775, 10.162, 0.088], [6.216, 7.264, 5.188], [2.538, 0.514, 12.668]], "Ge": [[4.031, 8.712, 12.912], [11.08, 11.57, 13.235], [7.914, 9.396, 12.685], [6.976, 0.513, 12.38], [1.938, 13.169, 3.903], [11.563, 2.162, 8.921], [13.692, 2.034, 14.198], [1.761, 2.897, 8.241], [13.94, 2.415, 2.751], [8.423, 8.223, 4.567], [8.753, 12.145, 5.562], [11.534, 3.686, 5.027], [2.339, 9.547, 5.61], [4.183, 5.968, 7.374]], "Te": [[10.89, 6.797, 12.618], [11.897, 10.857, 7.962], [7.497, 9.244, 7.899], [4.733, 1.985, 12.052], [13.833, 0.64, 4.711], [13.126, 0.134, 12.475], [3.363, 4.608, 9.466], [9.621, 10.589, 11.175], [10.586, 14.287, 13.542], [2.925, 0.893, 6.893], [1.419, 11.927, 6.178], [6.373, 8.366, 1.142], [5.14, 5.83, 0.317], [9.789, 6.927, 2.713], [0.139, 4.781, 3.515], [4.357, 12.362, 3.339], [3.634, 9.691, 3.372], [7.702, 14.517, 5.182], [0.992, 1.3, 1.107], [6.819, 5.835, 7.321], [11.662, 6.411, 4.671], [0.309, 7.951, 5.238], [11.813, 2.734, 1.203], [7.293, 14.448, 0.183], [9.123, 6.092, 10.582], [10.696, 13.813, 2.656], [2.106, 14.202, 10.268], [7.19, 3.172, 9.963], [13.986, 12.396, 8.913], [9.978, 0.059, 9.106], [9.834, 8.107, 6.76], [12.949, 9.614, 0.718], [14.053, 10.536, 3.06], [4.749, 1.871, 3.274], [14.01, 4.844, 10.573], [10.228, 3.768, 7.374], [5.678, 12.543, 7.5], [2.292, 10.124, 11.613], [11.64, 3.52, 11.181], [6.006, 8.119, 11.237], [1.284, 11.908, 0.091], [3.514, 13.424, 14.364], [11.274, 12.253, 4.901], [10.209, 10.262, 0.797], [7.559, 10.601, 3.831], [13.247, 5.452, 7.643], [0.447, 4.119, 13.206], [8.674, 3.588, 13.899], [5.454, 11.784, 11.271], [14.052, 6.417, 14.501], [9.301, 3.131, 3.614], [13.449, 11.728, 11.569], [3.668, 8.577, 7.717], [4.568, 2.627, 0.412]]}}, "run_times": ["melt and quench on a learned NEP in LAMMPS, and an anneal on PET-MAD-S 1.6, 6 runs (98 to 102 atoms): 665 to 1,514 s each on 4 vCPUs (AMD EPYC, Intel Xeon).", "r²SCAN+rVV10 relaxation in VASP, 6 runs (98 to 102 atoms): 421 to 1,213 s each on 16 vCPUs (AMD EPYC, Intel Xeon).", "r²SCAN response to a field in VASP, 3 runs (98 to 102 atoms): 3,297 to 4,576 s each on 16 vCPUs (AMD EPYC, Intel Xeon).", "r²SCAN+rVV10 force constants in VASP, 3 runs (98 to 102 atoms): 560 to 1,035 s each on 16 vCPUs (AMD EPYC, Intel Xeon).", "r²SCAN+rVV10 elastic constants in VASP, 6 runs (98 to 102 atoms): 916 to 1,755 s each on 16 vCPUs (AMD EPYC, Intel Xeon).", "HSE06 levels in VASP, 4 runs (98 to 102 atoms): 194 to 280 s each on 16 vCPUs (AMD EPYC).", "r²SCAN optical spectrum in VASP, 4 runs (98 to 102 atoms): 483 to 870 s each on 16 vCPUs (AMD EPYC, Intel Xeon).", "r²SCAN response to a field in VASP, with no result: 10,605 s on 16 vCPUs (AMD EPYC)."]}